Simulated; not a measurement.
{"step": "HCOOH* + Cl* → HCOO* + HCl*", "face": "Mo(110)", "about": "Part of a network of reactions for the thermal atomic layer deposition of Mo on itself. The slab was cut from the crystal at rev-vdW-DF2's lattice (a = 3.149 Å), and is 6.7 Å thick, with its lowest 50% of atoms held. In rev-vdW-DF2's tests of this slab with Cl, CO and an adatom, a finer k-mesh than the energies' moved an energy of adsorption by up to 0.03 eV (1.5%), a wider cell (where the site was the same) by 0.02 eV (0.8%), and more held layers by 0.02 eV (0.9%), where the percentages are of those energies' mean size. ", "method": "Plane-wave PAW DFT in our DFT code. rev-vdW-DF2 made the structures and vibrations, from starts that learned potentials proposed, and r²SCAN+rVV10, optB88-vdW and RPBE are single points on those structures. optB88-vdW is close kin to rev-vdW-DF2, so their agreement shows little, and RPBE has no dispersion, so it binds large fragments too weakly. A star marks what is adsorbed. Each fragment is alone in its cell on a clean face, where a film that grows is crowded and rough. Energies are electronic, with no zero-point energy unless they say so. The slab is Mo64, with its lowest 32 atoms held, in a cell of 1.12 nm² by 22.5 Å, with a dipole correction. Its k-mesh is 2×2 shifted for structures and 3×3 for energies, which are extrapolated from a Gaussian smearing of 0.2 eV. Each energy had a search for lower electronic states. rev-vdW-DF2's also tested for a magnet, and the other methods have spin only where it found one. Wavenumbers are with the slab held still, so by the reduced mass the stretch of a bond to one of its atoms is too low, by up to about half where that atom is much the lighter. Reactants and products are each at their lowest found, and apart, from runs that aren't among those timed here. Atoms count as bonded within 1.22 times the sum of their covalent radii plus 0.1 Å, and hollows of different stacking aren't told apart.", "search": "The learned potential PET-MAD began 18 scans and 40 guesses with the bonds half made, and refined the lowest, which it also tried at 24 other places. Another learned potential climbed from 32 copies of the lowest tops. DFT tried 4 of the lowest paths, and a lower one may exist. Moves between sites and conformers are taken to be faster than the step. One calculator jumped between all these structures, which is the likely cause of any warning on its trajectory's energy.", "known_errors": ["Against 15 barriers of small molecules on Ru, Rh, Ir and NiAl, derived from measurements (three are those of functionals that match molecular beams, one of them RPBE), the mean absolute error was 0.41 eV (46% of the mean size) in rev-vdW-DF2, 0.50 (55%) in r²SCAN+rVV10, 0.35 (39%) in optB88-vdW and 0.16 (18%) in RPBE. On average rev-vdW-DF2 put the 7 from the gas 0.56 eV (77%) too low, the 5 splittings on the surface 0.29 eV (31%) too low and the 3 recombinations 0.28 eV (22%) too high. In rev-vdW-DF2, 29 differences between them of over 0.2 eV (0.87 on average) were 58% off, and 86% had the right sign. So rev-vdW-DF2 missed our pass mark (0.2 eV and 25%, with differences under 50% off and 85% right in sign). RPBE met it. Trends between faces are barely tested. No measured case had a halogen, a precursor or a large ligand, or was on Mo or a silicide.", "A random 162 steps were searched again on PET-MAD alone, about three times as hard and from another seed. In rev-vdW-DF2 its top was over 0.1 eV lower (about 14% of a typical barrier) in 24, and that much higher in 11. Only 10 of the lower ones were converged saddles that lead to the products, and those were at most 0.5 eV lower.", "As a test of the program alone, VASP made r²SCAN+rVV10 single points on the same structures for 1099 steps of smaller fragments without spin. Its barriers differed from our DFT code's by a mean 0.004 eV (0.6% of their mean size), and by at most 0.03."], "outcome": "The top is a saddle that was converged on DFT's forces, with a negative curvature along its mode. DFT relaxations from its two sides gave the structures before and after it. Those could stop at 0.05 eV/Å, so either may be a shelf and no true minimum.", "top_above_the_reactants_eV": {"rev-vdW-DF2": 1.4, "r²SCAN+rVV10": 1.5, "optB88-vdW": 1.41, "RPBE": 1.37, "range": "0.13 eV, 9% of their mean size (0.10 eV without RPBE)"}, "reaction_energy_eV": {"rev-vdW-DF2": 1.35, "r²SCAN+rVV10": 1.44, "optB88-vdW": 1.35, "RPBE": 1.2, "range": "0.24 eV, 18% of their mean size (0.09 eV without RPBE)", "signs": "agree"}, "rates": {"about": "By transition-state theory, at kT/h over the highest in free energy of the top and the two sides, with no tunnelling, diffusion or count of equivalent paths. Where two fragments meet, a constant is per site, and is to be multiplied by both coverages. The adsorbate's atoms vibrate harmonically on a rigid slab, with imaginary modes and those under 50 cm⁻¹ raised to that, which understates the entropy of what is loosely bound.", "°C": [200, 300, 400], "forward": {"rev-vdW-DF2_zero_point_change_to_the_top_eV": -0.14, "rev-vdW-DF2_prefactor_over_the_top_at_300_°C_per_s": "1.6e+13", "log10_rate_constant_per_s": {"rev-vdW-DF2": [-0.3, 2.1, 3.8], "r²SCAN+rVV10": [-1.4, 1.2, 3.0], "optB88-vdW": [-0.4, 2.0, 3.7], "RPBE": [0.0, 2.3, 4.0], "range": [1.4, 1.1, 1.0], "range_without_RPBE": [1.1, 0.9, 0.8]}}, "backward": {"rev-vdW-DF2_zero_point_change_to_the_top_eV": -0.02, "rev-vdW-DF2_prefactor_over_the_top_at_300_°C_per_s": "4.8e+11", "log10_rate_constant_per_s": {"rev-vdW-DF2": [11.4, 11.4, 11.4], "r²SCAN+rVV10": [11.3, 11.3, 11.3], "optB88-vdW": [11.3, 11.3, 11.4], "RPBE": [10.1, 10.3, 10.5], "range": [1.3, 1.1, 0.9], "range_without_RPBE": [0.1, 0.1, 0.1]}}}, "in_rev-vdW-DF2": {"apart": {"HCOOH*": "O to 2 Mo; C to 1 Mo; O to 1 Mo", "Cl*": "Cl to 3 Mo", "HCl*": "Cl to 1 Mo", "HCOO*": "O to 2 Mo (×2); C to 2 Mo"}, "along_the_path": {"before": {"eV_against_the_top_on_the_structures_mesh": -1.32, "parting_O4–H5_Å": 0.98, "forming_H5–Cl6_Å": 3.39, "bonded": "O to 2 Mo; C to 3 Mo; O to 1 Mo; Cl to 3 Mo"}, "top": {"eV_against_the_top_on_the_structures_mesh": 0.0, "parting_O4–H5_Å": 1.63, "forming_H5–Cl6_Å": 1.4, "bonded": "O to 2 Mo (×2); C to 2 Mo; Cl to 2 Mo"}, "after": {"eV_against_the_top_on_the_structures_mesh": -0.03, "parting_O4–H5_Å": 2.37, "forming_H5–Cl6_Å": 1.32, "bonded": "O to 2 Mo (×2); C to 2 Mo; Cl to 2 Mo"}}, "at_the_top": {"bonds_to_the_slab_Å": {"O1–Mo(s)": [2.16, 2.17], "C2–Mo(s)": [2.27, 2.63], "O4–Mo(s)": [2.19, 2.37], "Cl6–Mo(s)": [2.71, 2.92]}, "own_bonds_Å": {"O1–C2": 1.37, "C2–H3": 1.1, "C2–O4": 1.39, "H5–Cl6": 1.4}, "bader_charge_e": -1.39, "bader_charges_e": {"O1": -1.1, "C2": 0.79, "H3": 0.07, "O4": -1.11, "H5": 0.4, "Cl6": -0.43}, "work_function_eV": {"clean": 4.84, "with_it": 4.46}, "d_band_centre_of_the_bonded_atoms_when_clean_eV": -0.21, "largest_move_of_a_slab_atom_Å": 0.15, "wavenumbers_cm-1": "153i 59 89 135 151 232 335 369 462 569 739 777 819 999 1071 1284 1546 2992", "structure_Å": "O1 0.00 0.00 1.72; C2 -1.25 0.53 1.94; H3 -1.30 1.12 2.87; O4 -2.34 -0.32 1.79; H5 -2.36 -1.84 2.38; Cl6 -2.38 -3.24 2.42; Mo(s) 0.68 -1.27 0.09; Mo(s) -0.29 1.36 0.06; Mo(s) -3.02 1.24 0.14; Mo(s) -2.08 -1.31 -0.14; Mo(s) -3.93 -3.83 0.02; Mo(s) -1.15 -3.87 0.09"}}, "run_times": ["a search for a fragment's poses with the learned potential PET-MAD (69 atoms): 295 s on 16 vCPUs (AMD EPYC).", "a search for a step's saddles with the learned potential PET-MAD (70 atoms): 1,002 s on 16 vCPUs (AMD EPYC).", "rev-vdW-DF2 search for a saddle and its ends in our DFT code, with the learned potential PET-MAD choosing the steps, 2 runs (70 atoms): 639 to 971 s each on 16 vCPUs (AMD EPYC).", "rev-vdW-DF2 relaxation of a slab in our DFT code (64 atoms): 29 s on 16 vCPUs (AMD EPYC).", "rev-vdW-DF2 single point on a slab in our DFT code, with a search for lower electronic states, 3 runs (64 to 70 atoms): 19 to 283 s each on 16 vCPUs (AMD EPYC).", "r²SCAN+rVV10 single point on a slab in our DFT code, with a search for lower electronic states, 2 runs (64 to 70 atoms): 123 to 197 s each on 16 vCPUs (AMD EPYC).", "optB88-vdW single point on a slab in our DFT code, with a search for lower electronic states, 2 runs (64 to 70 atoms): 37 to 73 s each on 16 vCPUs (AMD EPYC).", "RPBE single point on a slab in our DFT code, with a search for lower electronic states, 2 runs (64 to 70 atoms): 32 to 48 s each on 16 vCPUs (AMD EPYC).", "searches for saddles and their ends with a learned potential, and not DFT (70 atoms): 42 s on one shared H100.", "rev-vdW-DF2 force constants of an adsorbate by finite differences in our DFT code (70 atoms): 633 s on 16 vCPUs (AMD EPYC)."]}